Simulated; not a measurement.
{"formula": "WO3", "space_group": "P-42_1m", "property": "point defect", "of": {"defect": "Ni on W's site"}, "method": {"name": "r²SCAN supercell at one k-point, searched from several starting structures in PBEsol, relaxed in VASP, given its energies by single points in our DFT code, corrected for its size, and set against HSE06's band edges", "program": "VASP 6.6.1 for the supercells' structures, with our DFT code for their energies, our DFT code for the band edges and the permittivity, and pydefect 0.10.1 for the correction", "known_error": "Twenty-nine levels of Ti to Cu, nearly all in tetrahedral semiconductors, were 0.2 eV from measured ones on average, but both in gaps of over 3.5 eV were 0.8 too high; formation energies were 0.5 eV off for Schottky and Frenkel pairs, nearly all in halides, and a like calculation of neutral oxygen vacancies was 0.8 eV off. All those tests but the oxygen vacancies' had VASP's energies for the supercells, and not our DFT code's. The cells weren't relaxed again in our DFT code, which would usually change the energies only slightly. A capture's relaxation and emission peak are more sensitive to that."}, "notes": ["Charges from −2 to −4 were calculated, in a supercell of 64 atoms whose images lie 10.7 Å apart. There, at one mean-value k-point, away from Γ, VASP relaxed 13 defect structures with PBEsol, and then, with r²SCAN, the best at each charge that the defect held. A relaxation stops, often at its first step in the second functional, once it is predicted to gain under 4 meV more in the first or 8 meV in the second, and that gain is counted. One that runs out of steps may have up to 50 meV left. The size correction (after Kumagai and Oba) uses a static permittivity of 11 to 32 by axis.", "Where Ni has a partly filled d or f shell, its levels are less sure, since r²SCAN misplaces such a shell.", "O₂ is taken as no richer than at 1000 K and 1 bar, and all else is at 0 K.", "Only the nearest neighbours are listed, so longer bonds may be left out. In such a compound of W, HSE06's gap may be too wide as well as too narrow, and the levels' depths err with it. The edges' error also passes into the formation energies of charged states, and of those with a shallow or localised carrier.", "The remaining notes are on the crystal's structure and ground state.", "The gap in r²SCAN is typically 20 to 30% too narrow, by our tests."], "caution": "Some of these results are doubtful; see the notes after them.", "values": {"host_band_gap_eV": 2.48, "stable_charges": [-1, -2, -3, -4], "further_charges_may_be_stable": true, "transition_levels": [{"charges": "-1/-2", "above_valence_band_eV": null, "below_conduction_band_eV": null}, {"charges": "-2/-3", "above_valence_band_eV": null, "below_conduction_band_eV": null}, {"charges": "-3/-4", "above_valence_band_eV": null, "below_conduction_band_eV": null}], "formation_energy_with_fermi_level_at_valence_band_top_eV": {"-1": null, "-2": 8.5, "-3": null, "-4": null}, "formation_energy_with_fermi_level_in_mid_gap_eV": null, "growth_for_these_energies": {"favours_the_defect": "most", "chemical_potentials_from_elements_at_0_K_eV": {"Ni": -1.61, "W": -5.94}, "in_equilibrium_with": ["O₂ gas at 1000 K and 1 bar", "solid NiWO₄ from the Materials Project"]}, "unpaired_electrons": {"-2": 4, "-3": 1, "-4": 2}}, "structure": {"cell": {"a": 7.563, "c": 3.901}, "sites": [["W", "4e", 0.2309, 0.7309, 0.0599], ["O", "4e", 0.2437, 0.7437, 0.5093], ["O", "8f", 0.0057, 0.2509, 0.005]], "relaxed_in": "r²SCAN", "starting_structure": "a calculated one from the Materials Project"}, "ground_state": {"method": "r²SCAN", "program": "our DFT code", "energy_above_hull_meV_per_atom": 0, "magnetic_order": "none"}, "notes_on_the_results": {"notes": ["The perfect crystal gains by a distortion that a defect or a carrier set off in another calculation, so it is probably unstable at 0 K, and these numbers are for the undistorted form.", "Aligned by the mean electrostatic potential, HSE06's valence-band top lies 0.67 eV below r²SCAN's, and its conduction-band bottom 0.28 eV above r²SCAN's, whose gap is 1.52 eV with the supercell's settings. These values leave out spin–orbit coupling, which narrows the ground state's gap by 0.07 eV. Unless it is said below, a deep level stays put while those edges move, so its depth changes by that edge's shift.", "The formation energies and levels are from single points in our DFT code with r²SCAN, at the same k-point, on the structures that VASP relaxed: the perfect cell's and the defect's at charges of −2, −3 and −4. The elements' energies are our DFT code's too, as the chemical potentials are. The structures, the spins, the orbitals that decide which states count, the band masses and the relaxation that follows a capture are VASP's. So are r²SCAN's own gap and band edges above, and the energy by which the perfect crystal traps a carrier, which therefore compares only roughly with the energies here.", "The level (−1/−2) isn't given: a further hole may well be held like the one before it, but this method can't show how deeply. It isn't known whether the defect can turn positive.", "At a charge of −4, with two unpaired electrons and 82% of the atoms' spin on one Ni, it has 6 O at 1.95 to 2.16 Å, where W had 6 O at 1.76 to 2.15 Å. At a charge of −3, with one unpaired electron and 74% of the atoms' spin on one Ni, it has 6 O at 1.85 to 2.15 Å, where W had 6 O at 1.76 to 2.15 Å. At a charge of −2, with four unpaired electrons and 48% of the atoms' spin on one Ni, it has 6 O at 1.85 to 2.11 Å, where W had 6 O at 1.76 to 2.15 Å.", "Whether a charge more positive than −1 is stable isn't known, since that turns on an energy that this method can't give.", "These numbers aren't settled, and are only for information. With the Fermi level at the valence-band top, the formation energy came out at 8.27 eV or less at a charge of 0 and 8.31 eV or less at −1. A bound isn't a run's energy, but that of the next charge with a weakly bound carrier added.", "Another form of this crystal is 4 meV per atom lower, so this one may be unstable to a distortion that this supercell can't hold.", "At one or more charges, the potentials at the distant atoms, on which the correction for the supercell's size is aligned, disagree among themselves. So that correction is unusually uncertain there, and the values that it's likeliest to spoil aren't given."]}, "run_times": {"this_property": ["Our DFT code, r²SCAN single point, 5 runs: from 10 s (16 atoms, 54 k-points) to 99 s (64 atoms, 1 k-point, spin-polarised, charged cell) on 4 vCPUs, summing to 5.1 min.", "Our DFT code, HSE06 single point with band energies (16 atoms, 54 k-points, bands at 1 k-point): 31 s on 16 vCPUs (AMD EPYC).", "Our DFT code, r²SCAN single point with band energies (16 atoms, 108 k-points, bands at 4 k-points): 14 s on 4 vCPUs (AMD EPYC).", "Our DFT code, r²SCAN DFPT Γ-point phonons, permittivity and Born charges with their ground state (16 atoms, 72 k-points, further k-points of its own for the field's response): 56 s on 16 vCPUs (AMD EPYC).", "pydefect, finite-size charge corrections, 21 runs: 1 to 3 s each on 4 vCPUs (AMD EPYC), summing to 54 s.", "Its runs, timed or not, include those on the perfect crystal, and any on an element, but not those behind its hull of competing phases."]}}